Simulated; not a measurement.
{"fragment": "iPr-amd", "formula": "C8H17N2", "abbreviations": {"iPr-amd": "N,N'-diisopropylacetamidinate, C8H17N2"}, "face": "δ-Ni₂Si(100)", "about": "Part of a network of reactions for the thermal atomic layer deposition of Ni2Si on itself. The slab was cut from the crystal at rev-vdW-DF2's lattice (a = 5.016, b = 3.715, c = 7.040 Å), and is 6.9 Å thick, with its lowest 44% of atoms held and Ni outermost. In rev-vdW-DF2 it had the lowest surface energy, by only 1 to 3%, of 57 endings of 9 low-index faces that aren't polar, each in its smallest cell, at chemical potentials midway between those of the film's equilibria with its two neighbouring solids. In rev-vdW-DF2's tests of this slab with Cl, CO and an adatom, a finer k-mesh than the energies' moved an energy of adsorption by up to 0.007 eV (0.5%), a wider cell (where the site was the same) by 0.009 eV (0.7%), and more held layers by 0.07 eV (5.0%), where the percentages are of those energies' mean size. The film is taken to be this form of the crystal, though it may grow in another, or be amorphous.", "method": "Plane-wave PAW DFT. rev-vdW-DF2 made the structures and vibrations, from starts that learned potentials proposed, and r²SCAN+rVV10, optB88-vdW and RPBE are single points on those structures. optB88-vdW is close kin to rev-vdW-DF2, so their agreement shows little, and RPBE has no dispersion, so it binds large fragments too weakly. A star marks what is adsorbed. Each fragment is alone in its cell on a clean face, where a film that grows is crowded and rough. Energies are electronic, with no zero-point energy unless they say so. The slab is Ni72Si36, with its lowest 48 atoms held, in a cell of 1.57 nm² by 25 Å, with a dipole correction. Its k-mesh is 2×2 shifted for structures and 2×2 shifted for energies, which are extrapolated from a Gaussian smearing of 0.2 eV. Each energy had a search for lower electronic states. rev-vdW-DF2's also tested for a magnet, and the other methods have spin only where it found one. Free molecules and solids were relaxed in rev-vdW-DF2 too, in cells and meshes of their own, and each method has one cutoff for them and the slab. Atoms count as bonded within 1.22 times the sum of their covalent radii plus 0.1 Å, and hollows of different stacking aren't told apart. Wavenumbers are with the slab held still, so by the reduced mass the stretch of a bond to one of its atoms is too low, by up to about half where that atom is much the lighter.", "search": "The learned potential PET-MAD relaxed 112 starts, which were made by docking it at random sites. It then tried 96 changes to the lowest. Another learned potential relaxed 144 more starts. DFT relaxed 4 of the proposed structures.", "known_errors": ["Against 9 binding energies of H, O and small molecules on Ru, Rh and Ir, derived from measurements, the mean absolute error was 0.33 eV (29% of the mean size) in rev-vdW-DF2, 0.49 (43%) in r²SCAN+rVV10, 0.33 (29%) in optB88-vdW and 0.29 (25%) in RPBE. In rev-vdW-DF2, all of them were too strong. RPBE's error is mostly that of NH₃ and two alkanes, which it binds too weakly or not at all. In rev-vdW-DF2, 7 differences between them of over 0.2 eV (0.61 on average) were 25% off, and 100% had the right sign. So rev-vdW-DF2 missed our pass mark (0.2 eV and 25%, with differences under 50% off and 85% right in sign). Trends between faces are barely tested. No measured case had a halogen, a precursor or a large ligand, or was on Mo or a compound.", "A random 75 early fragments were searched again, about three times as hard and from another seed. In rev-vdW-DF2 that found a state over 0.1 eV lower (3% of a mean formation energy) in 6 of them, by at most 0.8 eV. The larger ones among them had had about 50 to 65 starts on PET-MAD, where later ones have 112."], "formation_energy_eV": {"reaction": "8 CH4(g) + 2 NH3(g) → iPr-amd* + 10.5 H2(g)", "rev-vdW-DF2": 4.97, "r²SCAN+rVV10": 5.69, "optB88-vdW": 4.75, "RPBE": 8.36, "range": "3.61 eV, 61% of their mean size (0.94 eV without RPBE)", "signs": "agree"}, "in_rev-vdW-DF2": {"bonded": "N to 1 Ni; N to 1 Ni and 1 Si", "bonds_to_the_slab_Å": {"N6–Ni(s)": [1.94], "N17–Si(s)": [1.9], "N17–Ni(s)": [2.09]}, "own_bonds_Å": {"C1–C5": 1.51, "C5–N6": 1.31, "N6–C7": 1.49, "C7–C9": 1.53, "C7–C13": 1.53, "C5–N17": 1.41, "N17–C18": 1.51, "C18–C20": 1.52, "C18–C24": 1.53}, "bader_charge_e": -0.61, "bader_charges_e": {"C1": 0.02, "C5": 0.96, "N6": -1.09, "C7": 0.33, "C9": 0.02, "C13": 0.01, "N17": -1.29, "C18": 0.29, "C20": 0.01, "C24": 0.02}, "work_function_eV": {"clean": 4.96, "with_it": 3.94}, "d_band_centre_of_the_bonded_atoms_when_clean_eV": -1.34, "largest_move_of_a_slab_atom_Å": 0.35, "wavenumbers_cm-1": "45 55 64 83 112 115 151 167 172 197 209 222 240 246 252 278 314 337 377 392 425 474 518 527 617 676 780 818 867 897 904 906 927 928 968 1010 1017 1095 1106 1115 1126 1147 1158 1229 1269 1300 1336 1339 1345 1351 1355 1360 1366 1414 1418 1420 1424 1430 1437 1441 1443 1448 1460 1519 2705 2884 2925 2935 2936 2941 2948 2983 2990 2997 3002 3006 3007 3018 3020 3024 3065", "poses_and_their_eV_above_it_on_the_structures_mesh": [["N to 1 Ni; N to 1 Ni and 1 Si", 0.0], ["N to 1 Ni; N to 1 Si", 0.03], ["N to 1 Si; N to 1 Ni", 0.03]], "structure_Å": "C1 0.00 0.00 3.55; H2 0.90 -0.61 3.40; H3 -0.84 -0.68 3.76; H4 0.16 0.63 4.44; C5 -0.26 0.82 2.31; N6 -1.45 1.21 1.95; C7 -2.57 1.06 2.92; H8 -2.13 0.97 3.92; C9 -3.42 2.33 2.93; H10 -2.80 3.22 3.10; H11 -3.94 2.46 1.97; H12 -4.17 2.26 3.73; C13 -3.42 -0.18 2.65; H14 -4.11 -0.35 3.50; H15 -4.03 -0.06 1.75; H16 -2.81 -1.09 2.52; N17 0.84 1.11 1.49; C18 1.98 1.84 2.18; H19 2.58 2.21 1.31; C20 1.48 3.07 2.92; H21 0.89 2.81 3.81; H22 0.84 3.69 2.26; H23 2.33 3.68 3.24; C24 2.94 0.98 3.00; H25 2.56 0.75 4.00; H26 3.17 0.04 2.48; H27 3.88 1.54 3.12; Ni(s) -1.79 1.76 0.12; Si(s) 0.48 1.75 -0.27; Ni(s) 1.49 -0.31 0.10"}, "run_times": ["a search for a fragment's poses with the learned potential PET-MAD (135 atoms): 1,458 s on 16 vCPUs (Intel Xeon).", "relaxations with a learned potential, and not DFT (135 atoms): 38 s on one shared H100.", "rev-vdW-DF2 relaxation of a slab, 5 runs (108 to 135 atoms): 70 to 2,074 s each on 16 vCPUs (AMD EPYC, Intel Xeon).", "rev-vdW-DF2 single point on a slab, with a search for lower electronic states, 4 runs (108 to 135 atoms): 65 to 739 s each on 16 vCPUs (AMD EPYC, Intel Xeon).", "r²SCAN+rVV10 single point on a slab, with a search for lower electronic states, 2 runs (108 to 135 atoms): 272 to 390 s each on 16 vCPUs (AMD EPYC, Intel Xeon).", "optB88-vdW single point on a slab, with a search for lower electronic states, 2 runs (108 to 135 atoms): 59 to 76 s each on 16 vCPUs (AMD EPYC).", "RPBE single point on a slab, with a search for lower electronic states, 2 runs (108 to 135 atoms): 57 to 70 s each on 16 vCPUs (AMD EPYC, Intel Xeon).", "rev-vdW-DF2 force constants of an adsorbate by finite differences in the DFT code, 5 runs (135 atoms): 1,065 to 4,845 s each on 16 vCPUs (AMD EPYC, Intel Xeon)."]}